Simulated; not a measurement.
{"step": "Al(C2H5)3* → Al(C2H5)2* + C2H5*", "covered_by": "Ta*, 25 in the cell, or 17.9 a nm²", "face": "Al₃Ta(110)", "about": "Part of a network of reactions for the thermal atomic layer deposition of Al3Ta on itself. The slab was cut from the crystal at rev-vdW-DF2's lattice (a = 3.846, c = 8.550 Å), and is 8.1 Å thick, with its lowest 57% of atoms held and Al outermost. In rev-vdW-DF2 it had the lowest surface energy of 23 endings of 9 low-index faces that aren't polar, each in its smallest cell, at chemical potentials midway between those of the film's equilibria with its two neighbouring solids. In rev-vdW-DF2's tests of this slab with Cl, CO and an adatom, a finer k-mesh than the energies' moved an energy of adsorption by up to 0.01 eV (0.7%), a wider cell (where the site was the same) by 0.01 eV (0.6%), and more held layers by 0.04 eV (2.3%), where the percentages are of those energies' mean size.", "method": "Plane-wave PAW DFT in our DFT code. rev-vdW-DF2 made the structures and vibrations, from starts that learned potentials proposed, and r²SCAN+rVV10, optB88-vdW and RPBE are single points on those structures. optB88-vdW is close kin to rev-vdW-DF2, so their agreement shows little. RPBE has no dispersion, so it binds large fragments too weakly, to the slab and to each other. A star marks what is adsorbed. Energies are electronic, with no zero-point energy unless they say so. PET-MAD ran with D3 dispersion. The slab is Al66Ta18, with its lowest 48 atoms held, in a cell of 1.40 nm² by 27.5 Å, with a dipole correction. Its k-mesh is 2×2 shifted for structures and 3×3 for energies, which are extrapolated from a Gaussian smearing of 0.2 eV. Each energy had a search for lower electronic states. rev-vdW-DF2's also tested for a magnet, and the other methods have spin only where it found one. In a bond or a structure the slab's atoms are marked (s) and the layer's (l), and z is from the slab's highest atom under the layer alone. Atoms count as bonded within 1.22 times the sum of their covalent radii plus 0.1 Å, and hollows of different stacking aren't told apart. Wavenumbers are with the slab held still, so by the reduced mass the stretch of a bond to one of its atoms is too low, by up to about half where that atom is much the lighter. The layer is held still too, so the stretch of a heavy atom's bond to one of its light atoms can be several times too low. The layer serves as the surface. Its atoms stay near their places in the lowest arrangement found in which all touch the slab, and none of the slab's moves by over about 1.8 Å. Each energy is taken against that layer alone. Whatever the equation names is added to the whole layer. Whether such a layer would form, or last at a process's temperature, isn't tested here. Each reactant and product is at its lowest found, in a cell of its own with the whole layer.", "the_layer_alone_in_rev-vdW-DF2": {"copies_by_their_bonds": {"Ta to 1 Al": 11, "Ta to 4 Al and 1 Ta": 6, "Ta to 5 Al": 6, "Ta to 2 Al": 2}, "contacts_of_bonding_length_between_copies": {"Ta–Ta": 77}, "it_rebuilds_the_face": "It moves atoms of the slab by up to about 1.1 Å."}, "search": "The learned potential PET-MAD began 18 scans and 40 guesses with the bonds half made, and refined the lowest. DFT tried 4 of its lowest paths, and a lower one may exist. Moves between sites are taken to be faster than the step.", "known_errors": ["Against 15 barriers of small molecules on Ru, Rh, Ir and NiAl, derived from measurements (three are those of functionals that match molecular beams, one of them RPBE), the mean absolute error was 0.41 eV (46% of the mean size) in rev-vdW-DF2, 0.50 (55%) in r²SCAN+rVV10, 0.35 (39%) in optB88-vdW and 0.16 (18%) in RPBE. On average rev-vdW-DF2 put the 7 from the gas 0.56 eV (77%) too low, the 5 splittings on the surface 0.29 eV (31%) too low and the 3 recombinations 0.28 eV (22%) too high. In rev-vdW-DF2, 29 differences between them of over 0.2 eV (0.87 on average) were 58% off, and 86% had the right sign. So rev-vdW-DF2 missed our pass mark (0.2 eV and 25%, with differences under 50% off and 85% right in sign). RPBE met it. Trends between faces are barely tested. No measured case had a halogen, a precursor or a large ligand, or was on Mo or a silicide.", "In all 26 whole reactions that were checked against tabulated enthalpies (of metal halides, carbonyls and RuO₄), all four methods put the way from the gaseous precursor to the film too far uphill, by a mean 1.6 to 1.9 eV a molecule (47% to 57% of the mean size). Their spread doesn't show this error, and how it's shared among the steps is unknown.", "That check is of clean faces. Among spectators only two values were checked, water's binding among O on Ru and CO's barrier to burning among O on Rh (with 0.44 of a layer, against the measured 0.5), and the mean absolute error was 0.18 eV (20% of the mean size) in rev-vdW-DF2, 0.33 (37%) in r²SCAN+rVV10, 0.18 (21%) in optB88-vdW and 0.27 (30%) in RPBE. These are too few for a pass.", "A lower arrangement may exist. A fragment that is no step's reactant has seldom had such a start.", "Of 161 random states and tops on covered faces, a search twice as long from another seed found one lower by over 0.1 eV for 29 (18%), by 1.12 eV at most, and only a higher one for 25. It found one for 1 of the 2 that had none.", "In 14 random cases with no spin in the narrower cells, VASP's r²SCAN+rVV10 gave the saddles' heights over their two ends within 0.008 eV of this program's on average (1.0% of their mean size), and 0.04 eV at worst."], "outcome": "On the lowest proposed path DFT found no saddle, and its start relaxed straight to the products. The top is no stationary point: DFT relaxed it with its reacting coordinates held where PET-MAD's path was highest, and with springs on any other bond within the adsorbate that was about to part.", "top_above_the_reactants_eV": {"covered": {"rev-vdW-DF2": -0.02, "r²SCAN+rVV10": 0.06, "optB88-vdW": -0.08, "RPBE": -0.25, "range": "0.31 eV, 302% of their mean size (0.14 eV without RPBE)"}}, "top_above_the_free_molecule_eV": {"covered": {"rev-vdW-DF2": -3.45, "r²SCAN+rVV10": -4.17, "optB88-vdW": -3.31, "RPBE": -1.63, "range": "2.54 eV, 81% of their mean size (0.86 eV without RPBE)", "signs": "agree"}, "clean": {"rev-vdW-DF2": -1.34, "r²SCAN+rVV10": -1.48, "optB88-vdW": -1.34, "RPBE": -0.1}}, "rates": {"about": "By transition-state theory, at kT/h over the highest in free energy of the top and the two sides, with no tunnelling, diffusion or count of equivalent paths. Where two fragments meet, a constant is per site, and is to be multiplied by both coverages. The adsorbate's atoms vibrate harmonically on a rigid slab, with imaginary modes and those under 50 cm⁻¹ raised to that, which understates the entropy of what is loosely bound. They leave out the layer's own vibrations and the entropy of its arrangements. The products apart have no energy here, so no rise to them is counted.", "°C": [200, 300, 400], "forward": {"rev-vdW-DF2_zero_point_change_to_the_top_eV": 0.0, "rev-vdW-DF2_prefactor_over_the_top_at_300_°C_per_s": "5.4e+13", "log10_rate_constant_per_s": {"rev-vdW-DF2": [13.0, 13.1, 13.1], "r²SCAN+rVV10": [13.0, 13.1, 13.1], "optB88-vdW": [13.0, 13.1, 13.1], "RPBE": [13.0, 13.1, 13.1], "range": [0.0, 0.0, 0.0], "range_without_RPBE": [0.0, 0.0, 0.0]}}, "from_the_gas": {"about": "Of an ideal gas that is trapped at every collision, and then either leaves or takes this step, on 15 sites a nm².", "collisions_per_site_and_s_at_10_Pa": [7600.0, 6900.0, 6300.0], "log10_chance_per_collision": {"rev-vdW-DF2": [0.0, 0.0, 0.0], "r²SCAN+rVV10": [0.0, 0.0, 0.0], "optB88-vdW": [0.0, 0.0, 0.0], "RPBE": [0.0, 0.0, 0.0], "range": [0.0, 0.0, 0.0], "range_without_RPBE": [0.0, 0.0, 0.0]}}}, "in_rev-vdW-DF2": {"apart": {"Al(C2H5)3*": "Al to 4 Ta; C to 1 Ta (×5); H to 1 Ta (×5)"}, "along_the_path": {"top": {"eV_against_the_top_on_the_structures_mesh": 0.0, "parting_Al1–C9_Å": 2.71, "bonded": "Al to 5 Ta; C to 1 Ta (×4); H to 1 Ta (×3)"}, "after": {"eV_against_the_top_on_the_structures_mesh": -0.67, "parting_Al1–C9_Å": 4.2, "bonded": "Al to 6 Ta; C to 1 Ta (×3); H to 1 Ta (×3); C to 2 Ta"}}, "at_the_top": {"bonds_to_the_slab_Å": {"Al1–Ta(l)": [2.76, 2.77, 2.79, 2.79, 3.31], "C2–Ta(l)": [2.59], "H4–Ta(l)": [2.13], "C9–Ta(l)": [2.28], "C12–Ta(l)": [2.6], "H15–Ta(l)": [2.27], "C16–Ta(l)": [2.52], "H17–Ta(l)": [2.17]}, "own_bonds_Å": {"Al1–C2": 2.09, "C2–C5": 1.54, "C9–C12": 1.53, "Al1–C16": 2.14, "C16–C19": 1.54}, "bader_charge_e": -0.8, "bader_charges_e": {"Al1": 1.38, "C2": -0.66, "C5": 0.03, "C9": -0.45, "C12": -0.08, "C16": -0.64, "C19": -0.03}, "work_function_eV": {"the_layer_alone": 4.11, "with_it": 3.47}, "wavenumbers_cm-1": "81i 57 67 91 106 119 141 147 165 185 192 208 221 241 272 292 296 355 376 422 444 483 512 568 852 890 896 919 957 964 970 979 981 1108 1150 1169 1174 1206 1216 1290 1320 1355 1359 1376 1396 1403 1433 1446 1455 1457 1457 2579 2587 2687 2732 2746 2798 2858 2909 2911 2917 2918 2926 2956 2969 2989", "structure_Å": "Al1 0.00 0.00 3.21; C2 0.84 1.48 4.43; H3 1.60 0.90 4.98; H4 1.48 2.34 4.06; C5 -0.17 2.09 5.41; H6 -0.64 1.32 6.03; H7 -0.98 2.63 4.88; H8 0.31 2.81 6.09; C9 1.69 -1.90 4.13; H10 1.20 -1.24 4.87; H11 1.34 -2.92 4.41; C12 3.20 -1.79 4.39; H13 3.66 -0.88 3.91; H14 3.50 -1.70 5.45; H15 3.75 -2.71 4.06; C16 -1.46 -1.07 4.35; H17 -1.75 -2.15 4.15; H18 -0.79 -1.23 5.22; C19 -2.73 -0.34 4.82; H20 -2.75 0.72 4.49; H21 -3.65 -0.85 4.45; H22 -2.83 -0.30 5.92; Ta(l) -0.14 0.13 0.43; Ta(l) -1.93 2.26 1.75; Ta(l) 1.22 -2.12 1.92; Ta(l) -1.45 -2.02 2.01; Ta(l) 1.19 2.20 1.96; Ta(l) 4.03 -1.99 1.93"}}, "notes": ["On the clean face, the Al–C distance is already 2.75 Å in the minimum before the saddle, which is past what counts as a bond. ", "Where a top lies below the reactants or the products, the barrier is only the rise to the higher of those."], "doubts": ["Some of these results are doubtful; see the notes after them."], "notes_on_the_results": {"doubts": ["In rev-vdW-DF2 2 of 5 starts of Al(C2H5)3* didn't stay as they were. The lowest of those became Al(C2H5)2* + C2H5*, 0.67 eV below the given state, which may be short-lived.", "On PET-MAD 17 of 112 starts of Al(C2H5)3* broke up, so it may split as it lands. Its state is only the lowest that stayed whole.", "Another path has a saddle in rev-vdW-DF2, at +0.30 eV from this top."]}, "run_times": ["a search for a fragment's layers with the learned potential PET-MAD (114 atoms): 4,065 s on 16 vCPUs (AMD EPYC).", "anneals by molecular dynamics, and relaxations with a learned potential, and not DFT (109 atoms): 120 s on one shared H100.", "relaxations with a learned potential, and not DFT (109 atoms): 1 s on one shared H100.", "rev-vdW-DF2 relaxation of a slab in our DFT code (109 atoms): 478 s on 16 vCPUs (AMD EPYC).", "rev-vdW-DF2 single point on a slab in our DFT code, with a search for lower electronic states, 4 runs (109 to 131 atoms): 120 to 2,114 s each on 16 vCPUs (AMD EPYC, Intel Xeon).", "a search for a fragment's poses with the learned potential PET-MAD (131 atoms): 3,072 s on 16 vCPUs (Intel Xeon).", "a search for a step's saddles with the learned potential PET-MAD (131 atoms): 1,421 s on 16 vCPUs (AMD EPYC).", "rev-vdW-DF2 search for a saddle and its ends in our DFT code, with the learned potential PET-MAD choosing the steps (131 atoms): 4,806 s on 16 vCPUs (Intel Xeon).", "r²SCAN+rVV10 single point on a slab in our DFT code, with a search for lower electronic states, 2 runs (109 to 131 atoms): 287 to 425 s each on 16 vCPUs (AMD EPYC).", "optB88-vdW single point on a slab in our DFT code, with a search for lower electronic states, 2 runs (109 to 131 atoms): 123 to 207 s each on 16 vCPUs (AMD EPYC, Intel Xeon).", "RPBE single point on a slab in our DFT code, with a search for lower electronic states, 2 runs (109 to 131 atoms): 119 to 157 s each on 16 vCPUs (Intel Xeon).", "rev-vdW-DF2 force constants of an adsorbate by finite differences in our DFT code, 4 runs (131 atoms): 861 to 2,032 s each on 16 vCPUs (AMD EPYC, Intel Xeon)."]}